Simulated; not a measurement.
{"formula": "Cd3BeTe4", "space_group": "P-43m", "property": "Seebeck coefficient against doping and temperature", "of": {"carriers": "electrons"}, "method": {"name": "Boltzmann equation at a constant relaxation time, on HSE06's bands with spin–orbit coupling, as our own script fitted them to its levels and r²SCAN's", "program": "The DFT code and BoltzTraP2 26.3.1", "known_error": "In our only tests with gaps over 1 eV in r²SCAN, on three oxides and TiCoSb, whose gaps reach 2.2 eV, it fell short of all 14 measured coefficients, typically by a third."}, "notes": ["BoltzTraP2 interpolated the bands from 66 k-points that symmetry leaves distinct, and misses further points near the edges by about 1 meV.", "Each mass is that of one parabolic band with as many electrons and the same conductivity or Seebeck coefficient.", "While one sign of carrier conducts, the coefficient depends on how the relaxation time changes with energy, and not on its length. The second set of values has scattering in proportion to the density of states, which in doped crystals missed measurements by more, nearly always falling short, and sometimes had the wrong sign.", "Doping only moves the Fermi level in the static crystal's bands, which is crude at 10²¹ per cm³. Phonon drag and polarons are left out, and whether the crystal can be so doped or so heated isn't calculated.", "The remaining notes are on the crystal's structure and ground state.", "The gap in r²SCAN+rVV10 is typically 20 to 30% too narrow, by our tests.", "With spin–orbit coupling a gap in r²SCAN+rVV10 is usually too narrow, so it needn't be nearer the real one than the gap without."], "caution": "Some of these results are doubtful; see the notes after them.", "values": {"net_doping_per_cm3": [1e+18, 1e+19, 1e+20, 1e+21], "seebeck_coefficient_microvolt_per_K": {"300 K": [-237, -84, -24, null], "600 K": [-327, -148, -53, null], "900 K": [-385, -200, -91, null]}, "seebeck_coefficient_with_scattering_by_density_of_states_microvolt_per_K": {"300 K": [-188, -50, -2, null], "600 K": [-271, -99, 0, null], "900 K": [-322, -138, -6, null]}, "conductivity_over_relaxation_time_1e18_per_ohm_m_s": {"300 K": [0.2, 1.9, 13, null], "600 K": [0.19, 1.8, 12, null], "900 K": [0.17, 1.6, 12, null]}, "fermi_level_above_the_conduction_band_bottom_eV": {"300 K": [0.0, 0.12, 0.46, null], "600 K": [-0.06, 0.1, 0.44, null], "900 K": [-0.15, 0.06, 0.41, null]}, "conductivity_mass_in_electron_masses": {"300 K": [0.14, 0.15, 0.22, null], "600 K": [0.15, 0.16, 0.23, null], "900 K": [0.16, 0.17, 0.24, null]}, "seebeck_mass_in_electron_masses": {"300 K": [0.13, 0.14, 0.17, null], "600 K": [0.14, 0.14, 0.19, null], "900 K": [0.14, 0.15, 0.23, null]}, "highest_power_factor_over_relaxation_time_1e10_W_per_m_K2_s": {"300 K": 1.4, "600 K": 4.3, "900 K": 13}, "doping_at_that_power_factor_per_cm3": {"300 K": 4e+18, "600 K": 1e+20, "900 K": 2e+20}, "seebeck_coefficient_at_that_power_factor_microvolt_per_K": {"300 K": -131, "600 K": -54, "900 K": -91}, "with_a_coefficient_of_at_least_100_microvolt_per_K": {"highest_power_factor_over_relaxation_time_1e10_W_per_m_K2_s": {"600 K": 3.9, "900 K": 8.0}, "doping_at_that_power_factor_per_cm3": {"600 K": 1e+19, "900 K": 6e+19}, "seebeck_coefficient_at_that_power_factor_microvolt_per_K": {"600 K": -136, "900 K": -101}}, "gap_of_these_bands_eV": 1.8}, "structure": {"cell": {"a": 6.294}, "sites": [["Cd", "3c", 0, 0.5, 0.5], ["Be", "1a", 0, 0, 0], ["Te", "4e", 0.2278, 0.2278, 0.2278]], "relaxed_in": "r²SCAN+rVV10", "starting_structure": "a calculated one, made by putting other elements into a structure from the Materials Project or the Crystallography Open Database and relaxing it with the learned potential PET-OMat"}, "ground_state": {"method": "r²SCAN+rVV10", "program": "dft", "energy_above_hull_meV_per_atom": 30, "magnetic_order": "none"}, "notes_on_the_results": {"notes": ["The bands are r²SCAN's, corrected by a fit to HSE06's own levels at 34 k-points. Near the edges the fit misses a point that is left out of it by about 1 meV, on average.", "The bands have a gap of 1.80 eV, against a gap of 1.49 eV in r²SCAN with spin–orbit coupling.", "Within 0.3 eV of their bottom, the conduction bands have minima at Γ (one valley).", "A null Seebeck coefficient at one doping is where the Fermi level would lie over 0.5 eV beyond the gap, which wasn't calculated.", "The highest power factor is sought among the dopings of 10¹⁷ to 10²¹ per cm³ that give the coefficient the carriers' own sign, and leave the Fermi level within 0.5 eV of the gap. At 600 and 900 K it is still rising at one of those limits. At 600 and 900 K its coefficient is under 100 μV/K in size, so the carriers' own conduction of heat would leave a poor thermoelectric."]}, "run_times": {"this_property": ["r²SCAN single point, 2 runs (8 atoms): 6 s (54 k-points) and 12 s (256 k-points) on 4 vCPUs (AMD EPYC).", "r²SCAN single point with band energies, 2 runs (8 atoms, 54 k-points): 6 s (bands at 8 k-points) and 7 s (bands at 19 k-points) on 4 vCPUs (AMD EPYC).", "r²SCAN+SOC single point with band energies, 3 runs (8 atoms, 54 k-points): from 10 s (bands at 20 k-points) to 24 s (bands at 19 k-points) on 16 vCPUs, summing to 56 s.", "r²SCAN+SOC single point with band energies, 2 runs (8 atoms, 54 k-points): 13 s (bands at 2 k-points) and 22 s (bands at 4 k-points) on 4 vCPUs (Intel Xeon 6975P-C).", "Gaussian-process model of a hybrid's correction to the bands, 3 runs: 2 s each on 4 vCPUs (AMD EPYC), summing to 6 s.", "HSE06+SOC single point with band energies, 3 runs (8 atoms, 3×3×3 k-mesh, light settings): from 3.0 min (bands at 9 k-points) to 4.2 min (bands at 12 k-points) on 16 vCPUs, summing to 11 min.", "BoltzTraP2, band interpolation and Boltzmann transport (8 atoms, 20 bands, 66 irreducible k-points): 10 s on 4 vCPUs (AMD EPYC).", "BoltzTraP2, band interpolation and search for valleys (8 atoms, 20 bands, 66 irreducible k-points): 6 s on 4 vCPUs (AMD EPYC).", "Together these used 3.4 vCPU-hours."]}}